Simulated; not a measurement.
{"formula": "La2NiBi", "space_group": "Pnma", "property": "Bader charges", "method": {"name": "r²SCAN+rVV10, with Bader's analysis of the density", "program": "our DFT code", "known_error": "In our tests on over 100 crystals, our DFT code's and VASP's mean charges of an element differed by 0.01 e in the median, and by about 0.3 e at most, in perchlorates, where our DFT code's match a calculation with all the electrons."}, "notes": ["Sites are numbered by element in the order of the structure's list, and are given only where an element's atoms differ by 0.05 e or more.", "A Bader charge is not an oxidation state: in a salt it's usually smaller, and in an alloy it also counts how the atoms share the space.", "Our own script averages the atoms' charges, and gives any maximum of the density on a bond between two like atoms of a non-metal or metalloid to those atoms.", "Electrons between the atoms, as in an electride, count as an atom's unless the density has a maximum there.", "The values leave out spin–orbit coupling."], "caution": "The crystal's structure or ground state is in some doubt; see the notes after the results.", "structure": {"cell": {"a": 8.366, "b": 4.616, "c": 11.891}, "sites": [["La", "4c", 0.0392, 0.25, 0.1973], ["La", "4c", 0.2757, 0.25, 0.9494], ["Ni", "4c", 0.4445, 0.25, 0.5168], ["Bi", "4c", 0.1674, 0.25, 0.6565]], "relaxed_in": "r²SCAN+rVV10", "starting_structure": "a calculated one from the Open Quantum Materials Database"}, "values": {"mean_charges_e": {"La": 1.23, "Ni": -0.93, "Bi": -1.54}, "charges_of_unlike_sites_e": {"La1": 1.19, "La2": 1.27}, "mean_basin_volumes_Å3": {"La": 26.6, "Ni": 19.1, "Bi": 42.5}}, "ground_state": {"method": "r²SCAN+rVV10", "program": "our DFT code", "energy_above_hull_meV_per_atom": 0, "magnetic_order": "antiferromagnetic"}, "notes_on_the_results": {"notes": ["The remaining notes are on the crystal's structure and ground state.", "Only some starts reach its moments, and DFT often gives such a metal moments that the real one lacks, so this one's may not be real."]}, "run_times": {"this_property": ["Our DFT code, r²SCAN+rVV10 single point with Bader charges (16 atoms, 192 k-points, spin-polarised): 3.1 min on 16 vCPUs (AMD EPYC)."]}}